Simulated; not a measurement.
{"formula": "Rh2PtInB", "space_group": "P4/mmm", "property": "orbital make-up of the electronic states", "method": {"name": "r²SCAN, with Löwdin's projections of the states", "program": "our DFT code", "known_error": "In our tests on 61 crystals, our DFT code and VASP agreed within 0.05 eV on a centre and 1 point on a share nine times in ten, but another choice of orbitals often changes a share by 10 to 60% of itself, and typically moves a centre by 0.1 eV, or by 0.3 for an early metal's d and 0.7 for a metal's p."}, "notes": ["Our DFT code projects the states on free atoms' orbitals, made orthogonal by Löwdin's method, and our own script averages over energy, so counts and shares are approximate.", "A shell's centre is the mean energy of the middle 80% of its filled states, over all its element's atoms, and its marks are the means around their 10% and 90% points. Its count includes its share of the bonds, so a formally empty shell has one too.", "Energies are from the Fermi level, and states are counted down to −12 eV, or −17 for In 5s, In 5p and B 2p. A shell may have gaps between its marks, so its centre is a mean and needn't be a level. Weight in a distant band can pull a mark far out, and the centre too.", "Densities of states are of both spins, and are converged to about 5%, except beside narrow peaks and in dips. Those at the Fermi level are averaged over about 0.1 eV, so beside a steep edge they take in its tail.", "The rest of the states lies in shells that aren't named, such as most elements' outer s, or in no orbital, as between the atoms. Most metals' empty p shells aren't projected on, so their neighbours' counts and shares take in part of that weight.", "These states are calculated without spin–orbit coupling, which would split In 5p and Pt 5d."], "values": {"filled_shells": {"Rh 4d": {"electrons_per_atom": 8.3, "centre_eV": -2.65, "lower_mark_eV": -5.7, "upper_mark_eV": -0.8}, "Pt 5d": {"electrons_per_atom": 8.9, "centre_eV": -4.0, "lower_mark_eV": -6.6, "upper_mark_eV": -1.4}, "In 5s": {"electrons_per_atom": 1.1, "centre_eV": -6.68, "lower_mark_eV": -8.0, "upper_mark_eV": -2.5}, "In 5p": {"electrons_per_atom": 1.9, "centre_eV": -4.04, "lower_mark_eV": -7.1, "upper_mark_eV": -1.9}, "B 2p": {"electrons_per_atom": 2.4, "centre_eV": -5.37, "lower_mark_eV": -7.7, "upper_mark_eV": -2.2}}, "states_at_the_fermi_level_per_eV_per_atom": 0.11, "mean_states_per_eV_per_atom_in_ranges_from_the_fermi_level": {"−1.5 to 0 eV": 0.78, "−0.3 to 0 eV": 0.26, "0 to 0.3 eV": 0.11, "0 to 1.5 eV": 0.37}, "shares_at_the_fermi_level_percent": {"Rh 4d": 74, "Pt 5d": 15, "In 5p": 8, "B 2p": 2, "the rest": 1}, "states_at_the_fermi_level_per_eV_per_atom_of_its_element": {"Rh 4d": 0.2, "Pt 5d": 0.077, "In 5s": 0.0, "In 5p": 0.04, "B 2p": 0.013}}, "structure": {"cell": {"a": 4.142, "c": 4.147}, "sites": [["Rh", "2e", 0, 0.5, 0.5], ["Pt", "1a", 0, 0, 0], ["In", "1c", 0.5, 0.5, 0], ["B", "1b", 0, 0, 0.5]], "relaxed_in": "r²SCAN", "starting_structure": "a calculated one from the Alexandria database"}, "ground_state": {"method": "r²SCAN", "program": "our DFT code", "energy_above_hull_meV_per_atom": 28, "magnetic_order": "none"}, "notes_on_the_results": {"notes": ["Within 1.5 eV of the Fermi level the density of states, per eV and atom and averaged over about 0.1 eV, is highest (1.56) at the lower end of that range. Within 1.5 eV of the Fermi level it is lowest (0.10) at +0.05 eV."]}, "run_times": {"this_property": ["Our DFT code, r²SCAN single point with density of states (5 atoms, 9×9×9 k-mesh, 16×16×16 k-mesh for the density of states): 29 s on 4 vCPUs (AMD EPYC)."]}}